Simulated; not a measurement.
{"formula": "RuPSe", "space_group": "P2_1/c", "property": "point defect", "of": {"defect": "I on Se's site"}, "method": {"name": "DD-RSH-CAM supercell at one k-point, with the atoms held where r²SCAN left them after a search in PBEsol, and corrected for its size", "program": "VASP 6.6.1, with our DFT code for the band gap and the permittivities, our DFT code for the step to the valence-band top, and pydefect 0.10.1 for the correction", "known_error": "Seventeen donors' levels were 0.19 eV from measured ones on average, but the six deeper than 0.1 eV were 0.4 off and the worst 1.7. Any check of this hybrid's levels against measurement, here or in the notes, used r²SCAN's step from the supercell's highest filled level to the valence-band top. None was repeated with the hybrid's own step, which is used here. That step is calculated in our DFT code, and is taken to be the same in VASP."}, "notes": ["Charges from +1 to −1 were calculated, in a supercell of 72 atoms whose images lie 11.2 Å apart. There, at one mean-value k-point, away from Γ, VASP relaxed eleven defect structures with PBEsol, and then, with r²SCAN, the best at each charge that the defect held. A relaxation stops, often at its first step in the second functional, once it is predicted to gain under 4 meV more in the first or 8 meV in the second, and that gain is counted. One that runs out of steps may have up to 50 meV left. The size correction (after Kumagai and Oba) uses a static permittivity of 26 to 27 by axis.", "Only the nearest neighbours are listed, so longer bonds may be left out."], "caution": "Some of these results are doubtful; see the notes after them.", "values": {"host_band_gap_eV": 0.63, "stable_charges": [1, 0, -1], "transition_levels": [{"charges": "+1/0", "above_valence_band_eV": 0.3, "below_conduction_band_eV": 0.33}, {"charges": "0/-1", "above_valence_band_eV": 0.44, "below_conduction_band_eV": 0.18}]}, "structure": {"cell": {"a": 5.937, "b": 5.948, "c": 6.016, "beta": 112.01}, "sites": [["Ru", "4e", 0.2355, 0.0098, 0.2102], ["P", "4e", 0.3553, 0.1282, 0.6203], ["Se", "4e", 0.1657, 0.6234, 0.308]], "relaxed_in": "r²SCAN", "starting_structure": "a calculated one from the Materials Project"}, "ground_state": {"method": "r²SCAN", "program": "our DFT code", "energy_above_hull_meV_per_atom": 157, "magnetic_order": "none"}, "notes_on_the_results": {"notes": ["VASP then ran DD-RSH-CAM on three of the defect's structures and on the perfect cell, with the atoms held. Those are the states that were stable in r²SCAN or might become so, and the hybrid hasn't tested any other charge. The valence-band top is the perfect cell's highest level, moved by DD-RSH-CAM's own step from its k-point to the true top, and the gap of 0.6 eV is DD-RSH-CAM's by our DFT code. The step from the perfect cell's highest filled level to the valence-band top is 0.45 eV, by two DD-RSH-CAM runs in our DFT code on r²SCAN's structures: the perfect supercell at its one k-point, and the crystal's own cell on a k-mesh. Having only one k-point shifts that level, usually downwards through the exact exchange, and counting the step from it cancels that error. DD-RSH-CAM's share of exact exchange falls from 100% at short range to 5% at long range, which is the inverse of the crystal's electronic permittivity, and is half way between at 0.3 Å. Where a band edge is made of d levels whose shell isn't full, DD-RSH-CAM's gap can be far too wide: by 1 to 3 eV in the monoxides from MnO to NiO (Liu et al., 2020, J. Phys.: Condens. Matter 32, 015502). In our tests it is 0.7 eV too wide in TiO₂, whose shell is empty, and in LiCoO₂, whose cobalt has no moment, it is 6.5 eV where HSE06 gives 4.2.", "As the Fermi level rises through the gap, the defect's charge goes from +1 to 0, then −1. (+1/0) lies 0.30 eV above the valence-band top and 0.33 eV below the conduction-band bottom. (0/−1) lies 0.44 eV above the valence-band top and 0.18 eV below the conduction-band bottom.", "Counting from the valence-band top, the study from r²SCAN's energies, in HSE06's gap of 0.8 eV, has (+1/0) at 0.60 eV; (0/−1) at 0.73 eV. That puts (+1/0) 0.21 eV and (0/−1) 0.09 eV below HSE06's conduction-band bottom.", "At a charge of +1, it has 3 Ru at 2.52 Å and 1 P at 2.57 Å, where Se had 1 P at 2.40 Å and 3 Ru at 2.44 Å. At a charge of 0, with one unpaired electron and 59% of the atoms' spin on two Ru, it has 3 Ru at 2.53 to 2.57 Å and 1 P at 2.56 Å, where Se had 1 P at 2.40 Å and 3 Ru at 2.44 Å. At a charge of −1, it has 3 Ru at 2.56 to 2.59 Å and 1 P at 2.57 Å, where Se had 1 P at 2.40 Å and 3 Ru at 2.44 Å.", "The charge 0 is stable by only 0.07 eV, which is within this method's error, so it may not be stable at all.", "The remaining notes are on the crystal's structure and ground state.", "The crystal lies 157 meV per atom above another structure of this formula, one from our own calculations in space group P2_1/c too but with its atoms arranged differently.", "In r²SCAN, a gap as narrow as this crystal's is often half the real one, or less."]}, "run_times": {"this_property": ["Our DFT code, r²SCAN DFPT permittivity and Born charges with their ground state (12 atoms, 120 k-points, further k-points of its own for the field's response): 99 s on 16 vCPUs (AMD EPYC).", "Our DFT code, RPA@r²SCAN dielectric matrix at one q-point with its ground state (12 atoms, 4 k-points, 822 empty bands, 150 eV screening cutoff): 18 s on 16 vCPUs (AMD EPYC).", "Our DFT code, DD-RSH-CAM single point, 2 runs (12 atoms, 80 k-points): 89 s to 1.7 min each on 16 vCPUs (AMD EPYC).", "Our DFT code, DD-RSH-CAM's screened stand-in single point with band energies (12 atoms, 80 k-points, bands at 3 k-points): 2.4 min on 16 vCPUs (AMD EPYC).", "Our DFT code, r²SCAN single point (12 atoms, 48 k-points): 6 s on 4 vCPUs (Intel Xeon 6975P-C).", "Our DFT code, HSE06 single point with band energies (12 atoms, 80 k-points, bands at 3 k-points): 2.1 min on 16 vCPUs (AMD EPYC).", "Our DFT code, HSE06 single point (12 atoms, 80 k-points): 64 s on 16 vCPUs (AMD EPYC).", "Our DFT code, r²SCAN single point with band energies (12 atoms, 96 k-points, bands at 4 k-points): 13 s on 4 vCPUs (AMD EPYC).", "Our DFT code, r²SCAN DFPT Γ-point phonons, permittivity and Born charges with their ground state (12 atoms, 120 k-points, further k-points of its own for the field's response): 1.9 min on 16 vCPUs (AMD EPYC).", "pydefect, finite-size charge corrections, 12 runs: 2 to 3 s each on 4 vCPUs, summing to 28 s.", "Our DFT code, DD-RSH-CAM single point of the perfect supercell for the step to the valence-band top (72 atoms, 1 k-point): 88 s on 16 vCPUs (Intel Xeon).", "Our DFT code, DD-RSH-CAM single point with band edges for the step to the valence-band top (12 atoms, 125 k-points): 81 s on 16 vCPUs (Intel Xeon).", "Its runs, timed or not, include those on the perfect crystal, and the semilocal search for the defect's structures."]}}